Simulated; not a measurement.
{"title": "Selective deposition: binding and first reactions of Si(nBu)(OH)₃ [butyltrihydroxysilane] on methylated amorphous SiO₂ (a model of SiOCH), with 2.8 Si–CH₃ and 1.4 OH per nm²", "notation": "A star marks what is bound to the surface. nBu is butyl and OH is hydroxo.", "series": [{"series": "Selective deposition: Si(nBu)(OH)₃ [butyltrihydroxysilane] on each surface", "what_changes": "the surface"}, {"series": "Selective deposition: each inhibitor on methylated amorphous SiO₂ (a model of SiOCH), with 2.8 Si–CH₃ and 1.4 OH per nm²", "what_changes": "the inhibitor"}], "method": {"slab": "The slab was cut from a glass that the learned potential PET-MAD-S 1.6 quenched from the melt, and that r²SCAN+rVV10 relaxed to zero stress. Its lower part is held, and the cut bonds there are capped with H or OH. That potential chose which silanols to condense, and CH₃ then took the place of four of the six OH that were left. One OH lies in the open, and the other is sheltered, on a Si that also bears a CH₃. r²SCAN+rVV10 relaxed that, and found none of a learned potential's annealed forms lower. For this record DFT relaxed all but the 34 held atoms of the slab's 109 (Si₂₉C₄H₂₀O₅₆), in a periodic cell of 12.05 by 12.04 Å at 91° (1.45 nm²) that is 35 Å high.", "dft": "Plane-wave PAW DFT, with a cutoff of 540 eV (around which the plane waves fade out), the Γ point alone, Gaussian smearing of 0.01 eV and a dipole correction. Each gas is one molecule in a box, at the same cutoff. Structures were converged on r²SCAN+rVV10's own forces, to 0.03 eV/Å unless a doubt says otherwise, by our optimiser, in which a learned potential only chooses the next point. Each energy is then a single point with a search for lower electronic states, magnetic ones included. The values in HSE06-D3(BJ), optB88-vdW, rev-vdW-DF2 and ωB97M-V are such single points on r²SCAN+rVV10's structures, and not those methods' own minima or saddles.", "search_for_poses": "Poses of the whole molecule were proposed by the learned potential PET-MAD-S 1.6.0 and another learned potential, from 240 starts and by brief heating. DFT relaxed 7 of the lowest. The bound state is the lowest that stayed whole, of those and of the reactions' own starts, and a lower one may exist.", "search_for_reactions": "The sorts of reaction were chosen by rule, from the molecule's groups and the face's sites. Each was searched with the potential PET-MAD (PET-MAD-S 1.6, learned from r²SCAN without spin), with D3(BJ) added, from many docked starts at a few sites of each kind and from the lowest poses, by climbing from half-made bonds and by driving them. A second search with a learned potential proposed further paths. DFT followed the likeliest paths of the likeliest sorts, going by their tops and by how firmly their products are held. A product is its own path's, and a lower one may lie at another site. A saddle has a negative curvature in DFT, and was followed down on both sides. No barrier was searched for between the gas, the bound state and a path's own start, unless its outcome or doubts say so. A lower path, or another reaction altogether, may exist.", "warnings": "The optimiser's points go through the program's interface for dynamics, which can warn of a trajectory's energy whenever the search jumps to an unrelated structure. A real change of electronic state at a given structure shows against its single point, and is then listed as a doubt.", "states": "All of these are r²SCAN+rVV10's, unless a key names another method. An atom's number is its place in the cell, and a bonded neighbour is any atom within about 1.3 times the sum of the covalent radii, which at a saddle can be a mere contact. Energies count from the surface before the step, with any arriving gas far away. An imaginary wavenumber is from DFT's curvature along a direction that the optimiser's model gave, so its size is a lower limit. A slab's gap and edges are those of the whole thin slab at its k-points, surface states and underside included, so they aren't the material's own. Where a molecule has no bound empty level, its LUMO is a state of its box. The dipole is the whole cell's, and is positive where its positive end is on top. Lists of vibrations hold the other atoms still, and so can give a smaller imaginary one. Positions are those of the molecule and the atoms that hold it, with the vacuum along +z."}, "known_errors": ["This method's transition states missed our check against measurements: r²SCAN+rVV10 put 18 of 19, mostly of small molecules on silicon and metals, lower against the gas than experiments do, and was off by 0.38 eV on average (76% of their mean size, or 3.7 decades in a rate at 250 °C), and rev-vdW-DF2 by 0.30 eV (59%). A second check judged r²SCAN+rVV10's mean errors by pass marks that we fixed beforehand. Its measurements are mostly of small molecules, and its desorptions mostly of weakly bound ones, near 200 K. The 55 free-energy barriers to desorption from metals were 22% off, mostly too high, which passes, but is no better than guessing one value for all (rev-vdW-DF2 was 30% off, mostly too low, and misses). Without Au and Ag r²SCAN+rVV10's error is 32%, which would miss. The 31 on bare oxides and graphite were 18% off, which passes (rev-vdW-DF2 was 29% off, and misses). The 20 prefactors of desorption were 1.5 decades off, mostly too high, which only just passes, but is no better than guessing one value for all. The 16 free-energy barriers to a first reaction on metals were 26% off, mostly too low, which misses (rev-vdW-DF2 was 26% off, mostly too low, and misses). The 14 free-energy barriers to a layer's decomposition on metals were 51% off, mostly too high, which misses, and is no better than guessing one value for all (rev-vdW-DF2 was 50% off, and misses). The worst was four times too high, in a perfect layer that left its fragments no free site, and 3 more layers gave no value. The 10 chances that a precursor reacts at a collision were 4.2 decades off, too high in 8, which misses, and is no better than guessing one value for all (rev-vdW-DF2 was 4.0 decades off, too high in 8, and misses). About half of those references are our estimates from the dose that saturates a face, whereas the calculation is for its best site. The 12 chances that H₂ or CH₄ reacts at a collision with a metal were 1.6 decades off, too high in 12, which passes (rev-vdW-DF2 was 1.0 decades off, too high in 10, and passes). The 43 full layers' densities were 27% off, which misses. On metals the outcome was right for 42 of 43 molecules that react on heating, and 18 of 27 that leave whole, which misses. Another 5 of its slowest cases hadn't ended. No rate was checked for a precursor of Mo, Ru or Hf, on a native oxide, or for any precursor on a layer.", "In r²SCAN+rVV10, 39 bound states moved by 0.02 eV on average (1% of the binding), and by 0.2 eV at most. The tops of 34 fastest reactions moved by 0.11 eV (11% of the barrier): four were lower by 0.1 to 0.5 eV, and three were higher, the worst by 0.8 and 1.2 eV. Once a slower reaction's top fell by 0.5 eV, which made it the fastest. Both searches share their potentials and their rules for sites, so they can miss the same path.", "Outside the rates, energies are electronic ones, extrapolated to no smearing, with no zero-point, thermal or entropy terms and no spin–orbit coupling. They hold for this slab and coverage, and the slab's size wasn't varied for this case.", "The face is one ideal slab, without steps, defects or impurities other than any that its description names, and it carries one such molecule in each cell.", "These are calculated steps on ideal slabs, and no forecast of whether or where a film grows, even where the methods agree. A rule that we built on such steps called 22 of 50 published cases of selective deposition rightly (44%), where always saying “no selectivity” gets 25.", "The SiOCH slab may not be in its lowest form. "], "doubts": ["This is one patch of 1.5 nm² of one glass, whose sites differ from each other and from other patches'. It has strained small rings, and hollows about 5 Å deep. Its methyls are all on top, where a real low-k film also has them inside, and often pores."], "binding": {"value": {"quantity": "adsorption energy, which is negative where it binds. With its sign turned it's the barrier to desorption, if none lies in the way of adsorption", "eV": {"r²SCAN+rVV10": -1.12, "HSE06-D3(BJ)": -1.23, "optB88-vdW": -1.37, "rev-vdW-DF2": -1.06, "ωB97M-V": -1.17}, "agreement": "The slab's 5 methods with dispersion agree on the sign, and span 0.31 eV, or 28% of r²SCAN+rVV10's value."}, "relaxed_poses_above_the_lowest_in_r²SCAN+rVV10_eV": "0.00, 0.03, 0.06, 0.07, 0.09, 0.31, 0.38. These are the relaxations' own energies, before any search for a lower magnetic state.", "held_by": "1 hydrogen bond between its O and the face's H and 2 hydrogen bonds between its H and the face's O", "shortest_distances_Å": {"its O to the face's H": 1.71, "its H to the face's O": 1.95}, "states": {"the surface alone": {"bonded_neighbours_Å": {"O76": "Si67 1.60, Si69 1.62", "H107": "O106 0.96"}, "bader_charges_e": {"O76": -1.67, "H107": 0.61}, "gap_eV": {"r²SCAN+rVV10": 6.29, "HSE06-D3(BJ)": 7.33}, "band_edges_from_the_vacuum_eV": {"r²SCAN+rVV10": {"highest_filled": -7.73, "lowest_empty": -1.43}, "HSE06-D3(BJ)": {"highest_filled": -8.57, "lowest_empty": -1.24}}, "dipole_e_Å": -0.13}, "the free molecule": {"bonded_neighbours_Å": {"Si110": "O126 1.64, O124 1.64, O128 1.64, C114 1.85", "O124": "H125 0.96, Si110 1.64", "H129": "O128 0.96"}, "bader_charges_e": {"Si110": 3.23, "O124": -1.43, "H129": 0.59}, "homo_lumo_gap_eV": {"r²SCAN+rVV10": 6.62, "HSE06-D3(BJ)": 7.07}}, "the bound molecule": {"bonded_neighbours_Å": {"O76": "Si67 1.61, Si69 1.64", "H107": "O106 0.98", "Si110": "O126 1.63, O128 1.63, O124 1.67, C114 1.84", "O124": "H125 0.97, Si110 1.67", "H129": "O128 0.97"}, "bader_charges_e": {"O76": -1.67, "H107": 0.66, "Si110": 3.23, "O124": -1.45, "H129": 0.62, "sum over the atoms from the gas": 0.01}, "gap_eV": {"r²SCAN+rVV10": 5.6, "HSE06-D3(BJ)": 6.52}, "dipole_e_Å": -0.37}}, "vibrations": {"method": "r²SCAN+rVV10, harmonic, with imaginary wavenumbers written as negative", "moving_atoms": "C4H13O5Si", "zero_point_energy_less_the_reactants_eV": 0.09, "wavenumbers_per_cm": [3877, 3743, 3716, 3290, 3127, 3092, 3064, 3046, 3032, 3028, 3011, 3000, 2982, 1500, 1490, 1485, 1471, 1437, 1396, 1376, 1337, 1319, 1297, 1217, 1211, 1095, 1066, 1061, 1032, 1019, 1014, 970, 958, 908, 907, 891, 880, 872, 840, 785, 745, 713, 706, 678, 596, 548, 498, 464, 423, 411, 370, 350, 337, 323, 313, 267, 250, 224, 199, 177, 139, 129, 101, 92, 80, 69, 59, 50, 23]}, "positions_Å": "Si67 15.59 -1.75 13.94; Si69 18.22 -0.79 14.40; O76 16.76 -1.29 14.95; O106 11.16 0.90 15.89; H107 12.04 0.47 16.02; Si110 14.56 0.60 17.47; C111 16.37 4.38 14.13; C112 15.50 4.13 15.35; C113 15.41 2.65 15.72; C114 14.61 2.39 17.00; H115 16.33 5.42 13.80; H116 17.41 4.13 14.33; H117 16.07 3.75 13.29; H118 14.48 4.50 15.16; H119 15.87 4.69 16.21; H120 14.97 2.10 14.88; H121 16.42 2.25 15.83; H122 15.04 2.95 17.83; H123 13.58 2.75 16.89; O124 13.61 -0.14 16.32; H125 13.79 -1.07 16.14; O126 13.90 0.51 18.96; H127 14.03 -0.31 19.45; O128 15.99 -0.17 17.51; H129 16.35 -0.48 16.67"}, "reactions": [{"sort": "scission of its O–H bond", "equation": "Si(nBu)(OH)₃ → C₄H₁₁O₃Si* + H*, by O–H scission, opening one of the face's Si–O bonds", "reacting_bonds": {"where_the_path's_search_began": "with the molecule's H brought to an O atom bonded to two Si, and its O to a Si atom bonded to four O, across the bond between those", "bonds_to_form": ["H129–O89", "O128–Si62"], "bonds_to_break": ["O128–H129", "O89–Si62"]}, "outcome": "One saddle was found on the path. At the path's start the molecule had already made a five-fold adduct with the face. Driven back in DFT, that crossed a saddle at about -0.54 eV in r²SCAN+rVV10, which isn't clearly above the rest of the path.", "values": [{"quantity": "barrier, from the bound molecule to the highest saddle", "eV": {"r²SCAN+rVV10": 0.86, "HSE06-D3(BJ)": 0.88, "optB88-vdW": 1.02, "rev-vdW-DF2": 0.99, "ωB97M-V": 0.96}, "agreement": "The slab's 5 methods with dispersion span 0.16 eV, or 19% of r²SCAN+rVV10's value."}, {"quantity": "energy of the highest saddle, from the reactants apart", "eV": {"r²SCAN+rVV10": -0.26, "HSE06-D3(BJ)": -0.36, "optB88-vdW": -0.35, "rev-vdW-DF2": -0.07, "ωB97M-V": -0.21}, "agreement": "The slab's 5 methods with dispersion agree on the sign, and span 0.29 eV, or 112% of r²SCAN+rVV10's value."}, {"quantity": "reaction energy with all the products on the surface, from the reactants apart", "eV": {"r²SCAN+rVV10": -1.52, "HSE06-D3(BJ)": -1.59, "optB88-vdW": -1.55, "rev-vdW-DF2": -1.19, "ωB97M-V": -1.56}, "agreement": "The slab's 5 methods with dispersion agree on the sign, and span 0.40 eV, or 26% of r²SCAN+rVV10's value."}], "states": [{"state": "the path's start", "is": "a minimum", "energy_eV": -0.62, "lengths_Å": {"H129–O89": 2.12, "O128–Si62": 1.84, "O128–H129": 0.97, "O89–Si62": 1.71}, "bonded_neighbours_Å": {"Si62": "O68 1.65, O49 1.67, O56 1.71, O89 1.71, O128 1.84", "O89": "Si75 1.59, Si62 1.71", "O128": "H129 0.97, Si110 1.72, Si62 1.84", "H129": "O128 0.97"}, "bader_charges_e": {"Si62": 3.36, "O89": -1.68, "O128": -1.49, "H129": 0.63, "sum over the atoms from the gas": 0.01}, "gap_eV": {"r²SCAN+rVV10": 5.92, "HSE06-D3(BJ)": 7.04}, "dipole_e_Å": 0.09}, {"state": "the saddle", "is": "a saddle", "energy_eV": -0.26, "lengths_Å": {"H129–O89": 1.25, "O128–Si62": 1.75, "O128–H129": 1.16, "O89–Si62": 1.87}, "angles_deg": {"O128–H129–O89": 129, "Si62–O89–H129": 75, "H129–O128–Si62": 82, "O89–Si62–O128": 74}, "imaginary_wavenumber_per_cm": 960, "bonded_neighbours_Å": {"Si62": "O68 1.63, O49 1.66, O56 1.66, O128 1.75, O89 1.87", "O89": "H129 1.25, Si75 1.62, Si62 1.87", "O128": "H129 1.16, Si110 1.67, Si62 1.75", "H129": "O128 1.16, O89 1.25"}, "bader_charges_e": {"Si62": 3.36, "O89": -1.59, "O128": -1.59, "H129": 0.64, "sum over the atoms from the gas": -0.08}, "gap_eV": {"r²SCAN+rVV10": 6.05, "HSE06-D3(BJ)": 6.97}, "dipole_e_Å": -0.01}, {"state": "the path's end", "is": "a minimum", "energy_eV": -1.52, "lengths_Å": {"H129–O89": 0.97, "O128–Si62": 1.6, "O128–H129": 3.21, "O89–Si62": 3.32}, "bonded_neighbours_Å": {"Si62": "O56 1.60, O128 1.60, O68 1.61, O49 1.65", "O89": "H129 0.97, Si75 1.61", "O128": "Si62 1.60, Si110 1.66", "H129": "O89 0.97"}, "bader_charges_e": {"Si62": 3.35, "O89": -1.52, "O128": -1.68, "H129": 0.67, "sum over the atoms from the gas": -0.16}, "gap_eV": {"r²SCAN+rVV10": 5.85, "HSE06-D3(BJ)": 6.72}, "dipole_e_Å": -0.24}], "vibrations_at_its_top": {"method": "r²SCAN+rVV10, harmonic, with imaginary wavenumbers written as negative", "moving_atoms": "C4H12O5Si2", "zero_point_energy_less_the_reactants_eV": -0.02, "wavenumbers_per_cm": [3856, 3611, 3102, 3090, 3088, 3066, 3021, 3017, 3005, 2998, 2956, 1971, 1516, 1494, 1490, 1487, 1433, 1399, 1369, 1338, 1312, 1297, 1235, 1222, 1100, 1071, 1065, 1055, 1023, 1015, 993, 912, 899, 889, 883, 835, 813, 792, 789, 750, 699, 691, 678, 651, 577, 540, 513, 472, 428, 404, 384, 343, 334, 308, 298, 264, 247, 240, 188, 170, 165, 130, 122, 100, 71, 66, 58, 55, -925]}, "positions_Å": {"the saddle": "O49 1.58 6.63 11.42; O56 1.63 4.43 12.59; Si62 1.46 6.03 12.97; O68 0.03 6.00 13.75; Si75 1.01 8.82 14.46; O89 1.83 7.79 13.52; Si110 3.74 4.75 14.83; C111 2.96 0.22 17.68; C112 2.38 1.18 16.65; C113 3.34 2.31 16.28; C114 2.80 3.19 15.15; H115 2.24 -0.57 17.94; H116 3.86 -0.26 17.30; H117 3.21 0.75 18.60; H118 1.46 1.63 17.03; H119 2.13 0.62 15.73; H120 3.55 2.90 17.17; H121 4.30 1.86 15.97; H122 2.73 2.62 14.22; H123 1.77 3.50 15.38; O124 5.00 4.70 13.81; H125 5.67 4.01 13.74; O126 4.11 5.35 16.30; H127 4.68 6.13 16.37; O128 2.78 5.92 14.11; H129 2.67 7.07 14.12", "the path's end": "O49 1.71 6.88 11.67; O56 1.88 4.37 12.27; Si62 1.57 5.80 12.90; O68 0.08 5.86 13.49; Si75 0.79 9.15 14.31; O89 0.96 9.06 12.70; Si110 3.68 5.06 14.83; C111 2.80 0.41 17.56; C112 2.33 1.37 16.48; C113 3.29 2.54 16.26; C114 2.90 3.39 15.05; H115 2.10 -0.41 17.71; H116 3.76 -0.04 17.29; H117 2.93 0.92 18.52; H118 1.35 1.77 16.74; H119 2.22 0.83 15.53; H120 3.32 3.15 17.17; H121 4.29 2.13 16.12; H122 3.05 2.81 14.13; H123 1.81 3.57 15.09; O124 5.04 5.09 13.94; H125 5.58 4.32 13.72; O126 3.92 5.69 16.32; H127 4.01 6.64 16.40; O128 2.66 6.09 14.05; H129 1.19 8.26 12.19"}}, {"sort": "exchange of its OH with the face's O–H", "equation": "O–H* + Si(nBu)(OH)₃ → O–Si(nBu)(OH)₂* + H₂O", "reacting_bonds": {"where_the_path's_search_began": "at an OH bonded to one Si, with that group's own hydrogen", "bonds_to_form": ["H107–O124", "Si110–O106"], "bonds_to_break": ["O106–H107", "Si110–O124"]}, "outcome": "One saddle was found on the path. The product has a lower form, which a learned potential found and DFT relaxed, and the way to it wasn't calculated.", "clusters": "A value “on a cluster” is the slab's in ωB97M-V, plus the named method's less ωB97M-V's on C4H16O4Si2, which is cut from each structure around the reacting atoms, with H on its 3 cut bonds. A gas is its own cluster. Those runs are the DFT code's, all-electron and scalar-relativistic, with the functionals in x2c-TZVPPall with added diffuse functions, and with no counterpoise correction. CCSD(T) is on restricted Hartree–Fock orbitals, with a frozen core and frozen natural orbitals, in x2c-TZVPPall, and MP2 adds the step to x2c-QZVPPall with diffuse functions, without extrapolating. Whatever the cluster leaves out, such as most of a molecule's binding by dispersion, stays the hybrid's. As a test of the cut, the change from r²SCAN+rVV10 to ωB97M-V in the barrier differs by 0.02 eV between cluster and slab, or 1% of that value.", "values": [{"quantity": "barrier, from the bound molecule to the highest saddle", "eV": {"r²SCAN+rVV10": 1.35, "HSE06-D3(BJ)": 1.48, "optB88-vdW": 1.44, "rev-vdW-DF2": 1.34, "ωB97M-V": 1.42}, "agreement": "The slab's 5 methods with dispersion span 0.14 eV, or 10% of r²SCAN+rVV10's value."}, {"quantity": "energy of the highest saddle, from the reactants apart", "eV": {"r²SCAN+rVV10": 0.23, "CCSD(T) on a cluster": 0.32, "HSE06-D3(BJ)": 0.25, "optB88-vdW": 0.08, "rev-vdW-DF2": 0.29, "ωB97M-V": 0.25}, "agreement": "The slab's 5 methods with dispersion agree on the sign, and span 0.21 eV, or 91% of r²SCAN+rVV10's value."}, {"quantity": "reaction energy with all the products on the surface, from the reactants apart", "eV": {"r²SCAN+rVV10": -0.75, "CCSD(T) on a cluster": -0.82, "HSE06-D3(BJ)": -0.84, "optB88-vdW": -0.91, "rev-vdW-DF2": -0.65, "ωB97M-V": -0.8}, "agreement": "The slab's 5 methods with dispersion agree on the sign, and span 0.26 eV, or 35% of r²SCAN+rVV10's value."}, {"quantity": "reaction energy with the by-product in the gas, from the reactants apart", "eV": {"r²SCAN+rVV10": -0.48, "CCSD(T) on a cluster": -0.56, "HSE06-D3(BJ)": -0.59, "optB88-vdW": -0.62, "rev-vdW-DF2": -0.41, "ωB97M-V": -0.54}, "agreement": "The slab's 5 methods with dispersion agree on the sign, and span 0.21 eV, or 44% of r²SCAN+rVV10's value."}, {"quantity": "the same, with the product in its settled form", "eV": {"r²SCAN+rVV10": -0.63, "HSE06-D3(BJ)": -0.73, "optB88-vdW": -0.74, "rev-vdW-DF2": -0.55, "ωB97M-V": -0.68}, "agreement": "The slab's 5 methods with dispersion agree on the sign, and span 0.19 eV, or 30% of r²SCAN+rVV10's value."}, {"quantity": "desorption energy of the by-product, which includes the surface's relaxation afterwards, with no barrier searched for", "eV": {"r²SCAN+rVV10": 0.28, "CCSD(T) on a cluster": 0.26, "HSE06-D3(BJ)": 0.26, "optB88-vdW": 0.29, "rev-vdW-DF2": 0.24, "ωB97M-V": 0.26}, "agreement": "The slab's 5 methods with dispersion agree on the sign, and span 0.05 eV, or 18% of r²SCAN+rVV10's value."}], "states": [{"state": "the saddle", "is": "a saddle", "energy_eV": 0.23, "lengths_Å": {"H107–O124": 1.01, "Si110–O106": 2.14, "O106–H107": 1.63, "Si110–O124": 1.85}, "angles_deg": {"O106–H107–O124": 123, "Si110–O124–H107": 96, "H107–O106–Si110": 70, "O124–Si110–O106": 71}, "imaginary_wavenumber_per_cm": 201, "bonded_neighbours_Å": {"O106": "Si71 1.58, Si110 2.14", "H107": "O124 1.01", "Si110": "O128 1.63, O126 1.64, O124 1.85, O106 2.14, C114 1.87", "O124": "H125 0.98, H107 1.01, Si110 1.85"}, "bader_charges_e": {"O106": -1.62, "H107": 0.66, "Si110": 3.22, "O124": -1.36}, "gap_eV": {"r²SCAN+rVV10": 5.44, "HSE06-D3(BJ)": 6.33}, "dipole_e_Å": -0.3}, {"state": "the path's end", "is": "a minimum", "energy_eV": -0.75, "lengths_Å": {"H107–O124": 0.97, "Si110–O106": 1.64, "O106–H107": 3.98, "Si110–O124": 4.19}, "bonded_neighbours_Å": {"O106": "Si71 1.60, Si110 1.64", "H107": "O124 0.97", "Si110": "O126 1.63, O128 1.64, O106 1.64, C114 1.85", "O124": "H125 0.96, H107 0.97"}, "bader_charges_e": {"O106": -1.69, "H107": 0.59, "Si110": 3.23, "O124": -1.17}, "gap_eV": {"r²SCAN+rVV10": 5.59, "HSE06-D3(BJ)": 6.54}, "dipole_e_Å": -0.22}, {"state": "the surface after the step", "is": "a minimum", "lengths_Å": {"Si110–O106": 1.64}, "bonded_neighbours_Å": {"O106": "Si71 1.60, Si110 1.64", "Si110": "O126 1.63, O128 1.64, O106 1.64, C114 1.84"}, "bader_charges_e": {"O106": -1.69, "Si110": 3.24}, "gap_eV": {"r²SCAN+rVV10": 5.7, "HSE06-D3(BJ)": 6.6}, "band_edges_from_the_vacuum_eV": {"r²SCAN+rVV10": {"highest_filled": -7.07, "lowest_empty": -1.37}, "HSE06-D3(BJ)": {"highest_filled": -7.76, "lowest_empty": -1.16}}, "dipole_e_Å": -0.09}, {"state": "the settled product", "bonded_neighbours_Å": {"O106": "Si71 1.60, Si110 1.63", "Si110": "O128 1.63, O106 1.63, O126 1.64, C114 1.84"}, "bader_charges_e": {"O106": -1.68, "Si110": 3.24}, "gap_eV": {"r²SCAN+rVV10": 5.79, "HSE06-D3(BJ)": 6.68}, "dipole_e_Å": -0.14}]}, {"sort": "condensation of its O–H with the face's O–H group", "equation": "OH* + Si(nBu)(OH)₃ → C₄H₁₁O₃Si* + H₂O", "reacting_bonds": {"where_the_path's_search_began": "in place of an OH bonded to one Si", "bonds_to_form": ["H129–O106", "Si71–O128"], "bonds_to_break": ["O128–H129", "Si71–O106"]}, "outcome": "Two saddles were found on the path.", "clusters": "A value “on a cluster” is the slab's in ωB97M-V, plus the named method's less ωB97M-V's on C4H16O7Si2, which is cut from each structure around the reacting atoms, with H on its 3 cut bonds. A gas is its own cluster. Those runs are the DFT code's, all-electron and scalar-relativistic, with the functionals in x2c-TZVPPall with added diffuse functions, and with no counterpoise correction. CCSD(T) is on restricted Hartree–Fock orbitals, with a frozen core and frozen natural orbitals, in x2c-TZVPPall, and MP2 adds the step to x2c-QZVPPall with diffuse functions, without extrapolating. Whatever the cluster leaves out, such as most of a molecule's binding by dispersion, stays the hybrid's. As a test of the cut, the change from r²SCAN+rVV10 to ωB97M-V in the barrier differs by 0.01 eV between cluster and slab, or 1% of that value.", "values": [{"quantity": "barrier, from the bound molecule to the highest saddle", "eV": {"r²SCAN+rVV10": 1.44, "HSE06-D3(BJ)": 1.54, "optB88-vdW": 1.57, "rev-vdW-DF2": 1.46, "ωB97M-V": 1.55}, "agreement": "The slab's 5 methods with dispersion span 0.13 eV, or 9% of r²SCAN+rVV10's value."}, {"quantity": "energy of the highest saddle, from the reactants apart", "eV": {"r²SCAN+rVV10": 0.33, "CCSD(T) on a cluster": 0.47, "HSE06-D3(BJ)": 0.31, "optB88-vdW": 0.2, "rev-vdW-DF2": 0.41, "ωB97M-V": 0.38}, "agreement": "The slab's 5 methods with dispersion agree on the sign, and span 0.21 eV, or 64% of r²SCAN+rVV10's value."}, {"quantity": "reaction energy with all the products on the surface, from the reactants apart", "eV": {"r²SCAN+rVV10": -0.94, "CCSD(T) on a cluster": -0.99, "HSE06-D3(BJ)": -1.03, "optB88-vdW": -1.11, "rev-vdW-DF2": -0.85, "ωB97M-V": -0.98}, "agreement": "The slab's 5 methods with dispersion agree on the sign, and span 0.26 eV, or 28% of r²SCAN+rVV10's value."}, {"quantity": "reaction energy with the by-product in the gas, from the reactants apart", "eV": {"r²SCAN+rVV10": -0.64, "CCSD(T) on a cluster": -0.71, "HSE06-D3(BJ)": -0.75, "optB88-vdW": -0.78, "rev-vdW-DF2": -0.58, "ωB97M-V": -0.69}, "agreement": "The slab's 5 methods with dispersion agree on the sign, and span 0.20 eV, or 31% of r²SCAN+rVV10's value."}, {"quantity": "desorption energy of the by-product, which includes the surface's relaxation afterwards, with no barrier searched for", "eV": {"r²SCAN+rVV10": 0.31, "CCSD(T) on a cluster": 0.28, "HSE06-D3(BJ)": 0.28, "optB88-vdW": 0.33, "rev-vdW-DF2": 0.28, "ωB97M-V": 0.29}, "agreement": "The slab's 5 methods with dispersion agree on the sign, and span 0.05 eV, or 16% of r²SCAN+rVV10's value."}], "states": [{"state": "saddle 2", "is": "a saddle", "energy_eV": 0.33, "lengths_Å": {"H129–O106": 1.38, "Si71–O128": 1.81, "O128–H129": 1.08, "Si71–O106": 1.82}, "angles_deg": {"O128–H129–O106": 128, "Si71–O106–H129": 75, "H129–O128–Si71": 82, "O106–Si71–O128": 75}, "imaginary_wavenumber_per_cm": 379, "bonded_neighbours_Å": {"Si71": "O78 1.65, O66 1.67, O65 1.68, O128 1.81, O106 1.82", "O106": "H107 0.96, Si71 1.82", "O128": "H129 1.08, Si110 1.70, Si71 1.81", "H129": "O128 1.08"}, "bader_charges_e": {"Si71": 3.36, "O106": -1.34, "O128": -1.57, "H129": 0.64}, "gap_eV": {"r²SCAN+rVV10": 5.99, "HSE06-D3(BJ)": 6.92}, "dipole_e_Å": -0.03}, {"state": "the path's end", "is": "a minimum", "energy_eV": -0.94, "lengths_Å": {"H129–O106": 0.97, "Si71–O128": 1.61, "O128–H129": 2.11, "Si71–O106": 3.64}, "bonded_neighbours_Å": {"Si71": "O78 1.61, O128 1.61, O65 1.62, O66 1.64", "O106": "H107 0.96, H129 0.97", "O128": "Si71 1.61, Si110 1.65", "H129": "O106 0.97"}, "bader_charges_e": {"Si71": 3.36, "O106": -1.17, "O128": -1.69, "H129": 0.59}, "gap_eV": {"r²SCAN+rVV10": 5.6, "HSE06-D3(BJ)": 6.52}, "dipole_e_Å": -0.26}, {"state": "the surface after the step", "is": "a minimum", "lengths_Å": {"Si71–O128": 1.6}, "bonded_neighbours_Å": {"Si71": "O128 1.60, O78 1.61, O65 1.62, O66 1.65", "O128": "Si71 1.60, Si110 1.64"}, "bader_charges_e": {"Si71": 3.36, "O128": -1.69}, "gap_eV": {"r²SCAN+rVV10": 5.49, "HSE06-D3(BJ)": 6.41}, "band_edges_from_the_vacuum_eV": {"r²SCAN+rVV10": {"highest_filled": -7.2, "lowest_empty": -1.7}, "HSE06-D3(BJ)": {"highest_filled": -7.88, "lowest_empty": -1.48}}, "dipole_e_Å": -0.37}]}], "rates": {"about": "Rates are by transition-state theory, from each named method's energies on r²SCAN+rVV10's structures, with a value for each temperature. The spread is the range of the methods' logarithms. rev-vdW-DF2 and optB88-vdW are close kin, so their agreement shows little. Gases are ideal, with their translation, rigid rotation, symmetry number and spin. Calculated vibrations are r²SCAN+rVV10's harmonic ones, of the whole molecule and of the surface's light atoms that it engages. A small imaginary one counts as real, and any under 50 cm⁻¹ is raised to that. Every site is taken to cover 0.2 nm², to match the calculated one, to ignore its neighbours and to trap each molecule that strikes it while it's empty. Desorption follows from that by detailed balance. “At once” marks a constant over kT/h, about 10¹³ s⁻¹, where this theory fails and no spread is given. A reaction's rate is how fast an unreacted site is converted for good, if that were its only reaction. A product can fall back until its by-product leaves, or until a further step uses it up, which is assumed to take a second. Only the time that a site spends unreacted is counted, so a rate can exceed that step's. The rate includes the wait for a molecule, so it can't exceed the collisions, and methods that all reach that limit may still differ on the barrier. Tunnelling, other conformers and a weakly bound molecule's free gliding are left out, so the spread isn't the whole error. These are single steps on an ideal face, and not rates of growth.", "celsius": [150, 250, 350, 450], "gas_pressure_Pa": 10, "log10_collisions_with_a_site_per_second": [4.3, 4.3, 4.3, 4.2], "the_whole_molecule": {"vibrations": "calculated", "entropy_of_adsorption_J_per_mol_K_at_250_C_and_1_bar": -224, "desorption": {"log10_prefactor_per_second_at_250_C": 19.8, "arrhenius_activation_energy_eV_at_250_C": {"r²SCAN+rVV10": 1.01, "rev-vdW-DF2": 0.95, "optB88-vdW": 1.26, "HSE06-D3(BJ)": 1.12, "ωB97M-V": 1.06}, "log10_rate_constant_per_second": {"r²SCAN+rVV10": [7.8, 10.1, 11.6, 12.7], "rev-vdW-DF2": [8.5, 10.7, 12.1, 13.2], "optB88-vdW": [4.8, 7.7, 9.6, 11.0], "HSE06-D3(BJ)": [6.4, 9.0, 10.7, 11.9], "ωB97M-V": [7.1, 9.6, 11.2, 12.4], "spread": [3.7, 3.0, 2.5, 2.2]}}, "log10_share_of_sites_taken_if_it_did_not_react": {"r²SCAN+rVV10": [-3.4, -5.8, -7.4, -8.5], "rev-vdW-DF2": [-4.2, -6.4, -7.9, -8.9], "optB88-vdW": [-0.6, -3.4, -5.4, -6.8], "HSE06-D3(BJ)": [-2.1, -4.7, -6.5, -7.7], "ωB97M-V": [-2.8, -5.3, -6.9, -8.1], "spread": [3.6, 3.0, 2.5, 2.1]}}, "reactions": [{"equation": "Si(nBu)(OH)₃ → C₄H₁₁O₃Si* + H*, by O–H scission, opening one of the face's Si–O bonds", "note": "By r²SCAN+rVV10 at 250 °C its product mostly falls back, so its rate rests on the assumed further step, and would be higher if that is quicker.", "vibrations": "calculated", "over_its_transition_state_from_the_bound_molecule": {"log10_prefactor_per_second_at_250_C": 12.5, "arrhenius_activation_energy_eV_at_250_C": {"r²SCAN+rVV10": 0.76, "rev-vdW-DF2": 0.89, "optB88-vdW": 0.92, "HSE06-D3(BJ)": 0.78, "ωB97M-V": 0.87}, "log10_rate_constant_per_second": {"r²SCAN+rVV10": [3.4, 5.1, 6.3, 7.2], "rev-vdW-DF2": [1.8, 3.9, 5.3, 6.3], "optB88-vdW": [1.5, 3.6, 5.0, 6.1], "HSE06-D3(BJ)": [3.2, 4.9, 6.2, 7.0], "ωB97M-V": [2.1, 4.1, 5.4, 6.4], "spread": [1.9, 1.5, 1.3, 1.1]}}, "log10_reverse_rate_constant_per_second": {"r²SCAN+rVV10": [-1.6, 1.1, 2.9, 4.2], "rev-vdW-DF2": [0.1, 2.4, 4.0, 5.1], "optB88-vdW": [-0.9, 1.6, 3.4, 4.6], "HSE06-D3(BJ)": [-1.3, 1.3, 3.1, 4.4], "ωB97M-V": [-2.6, 0.2, 2.2, 3.6], "spread": [2.7, 2.2, 1.8, 1.5]}, "log10_rate_of_first_reaching_its_product_per_site_per_second": {"r²SCAN+rVV10": [0.0, -0.7, -1.1, -1.3], "rev-vdW-DF2": [-2.3, -2.5, -2.6, -2.7], "optB88-vdW": [0.9, 0.2, -0.3, -0.7], "HSE06-D3(BJ)": [1.1, 0.3, -0.3, -0.7], "ωB97M-V": [-0.7, -1.2, -1.5, -1.7], "spread": [3.4, 2.8, 2.3, 2.0]}, "log10_rate_per_site_per_second_if_it_were_the_only_reaction": {"r²SCAN+rVV10": [-0.1, -1.8, -4.0, -5.5], "rev-vdW-DF2": [-2.7, -4.9, -6.6, -7.8], "optB88-vdW": [0.9, -1.4, -3.7, -5.3], "HSE06-D3(BJ)": [1.1, -1.1, -3.4, -5.0], "ωB97M-V": [-0.7, -1.6, -3.7, -5.3], "spread": [3.8, 3.8, 3.2, 2.8]}}, {"equation": "O–H* + Si(nBu)(OH)₃ → O–Si(nBu)(OH)₂* + H₂O", "vibrations": "calculated", "over_its_transition_state_from_the_bound_molecule": {"log10_prefactor_per_second_at_250_C": 11.7, "log10_rate_constant_per_second": {"r²SCAN+rVV10": [-4.2, -1.2, 0.9, 2.4], "rev-vdW-DF2": [-4.1, -1.1, 1.0, 2.5], "optB88-vdW": [-5.4, -2.1, 0.1, 1.7], "HSE06-D3(BJ)": [-5.8, -2.4, -0.1, 1.5], "ωB97M-V": [-5.1, -1.9, 0.3, 1.9], "spread": [1.7, 1.3, 1.1, 1.0]}}, "log10_rate_per_site_per_second_if_it_were_the_only_reaction": {"r²SCAN+rVV10": [-7.6, -6.9, -6.5, -6.1], "rev-vdW-DF2": [-8.3, -7.5, -6.9, -6.5], "optB88-vdW": [-5.9, -5.5, -5.2, -5.0], "HSE06-D3(BJ)": [-7.8, -7.1, -6.6, -6.2], "ωB97M-V": [-7.9, -7.2, -6.7, -6.3], "spread": [2.4, 2.0, 1.7, 1.5]}}, {"equation": "OH* + Si(nBu)(OH)₃ → C₄H₁₁O₃Si* + H₂O", "vibrations": "calculated", "over_its_transition_state_from_the_bound_molecule": {"log10_prefactor_per_second_at_250_C": 12.0, "log10_rate_constant_per_second": {"r²SCAN+rVV10": [-4.3, -1.2, 0.9, 2.5], "rev-vdW-DF2": [-4.6, -1.4, 0.7, 2.3], "optB88-vdW": [-5.8, -2.4, -0.1, 1.6], "HSE06-D3(BJ)": [-5.5, -2.2, 0.1, 1.7], "ωB97M-V": [-5.7, -2.3, 0.0, 1.7], "spread": [1.5, 1.2, 1.0, 0.9]}}, "log10_rate_per_site_per_second_if_it_were_the_only_reaction": {"r²SCAN+rVV10": [-7.8, -7.0, -6.5, -6.1], "rev-vdW-DF2": [-8.8, -7.8, -7.1, -6.6], "optB88-vdW": [-6.4, -5.8, -5.5, -5.2], "HSE06-D3(BJ)": [-7.6, -6.9, -6.4, -6.0], "ωB97M-V": [-8.5, -7.6, -6.9, -6.5], "spread": [2.4, 2.0, 1.6, 1.4]}}]}, "run_times": ["placing of the adsorbate's starts, by geometry alone: 4 s on 4 vCPUs (Intel Xeon).", "relaxations with a learned potential, and not DFT, 2 runs (129 atoms): 1 to 64 s each on one shared H100.", "anneals by molecular dynamics, and relaxations with a learned potential, and not DFT, 4 runs (126 to 129 atoms): 31 to 93 s each on one shared H100.", "search for poses with the learned potential PET-MAD-S 1.6.0 and D3 (129 atoms): 1,320 s on 16 vCPUs (AMD EPYC).", "r²SCAN+rVV10 relaxation, with the learned potential PET-MAD choosing the steps, 18 runs (109 to 129 atoms): 38 to 127 s each on 16 vCPUs (AMD EPYC, Intel Xeon).", "r²SCAN+rVV10 single point, with a search for lower electronic states, 24 runs (109 to 129 atoms): 52 to 146 s each on 16 vCPUs (AMD EPYC, Intel Xeon).", "r²SCAN+rVV10 relaxation of a molecule in the DFT code, with the learned potential PET-MAD choosing the steps, 3 runs (3 to 20 atoms): 18 to 67 s each on 8 vCPUs (AMD EPYC).", "r²SCAN+rVV10 single point of a molecule in the DFT code, with a search for lower electronic states, 3 runs (3 to 20 atoms): 13 to 62 s each on 8 vCPUs (AMD EPYC).", "search for the step's paths with the learned potential PET-MAD and D3(BJ), 3 runs (129 atoms): 2,114 to 3,670 s each on 32 vCPUs (AMD EPYC).", "first guesses at the step's saddles with the learned potential PET-MAD and D3(BJ), 3 runs (129 atoms): 548 to 601 s each on 16 vCPUs (AMD EPYC).", "searches for saddles and their ends with a learned potential, and not DFT, 9 runs (129 atoms): 45 to 208 s each on one shared H100.", "turning groups about their bonds, with no energies, 3 runs: 2 to 5 s each on 4 vCPUs (Intel Xeon).", "checks of the proposed structures with the learned potential PET-MAD and D3(BJ), 3 runs (129 atoms): 197 to 464 s each on 8 vCPUs (Intel Xeon).", "r²SCAN+rVV10 search for saddles and their ends in the DFT code, with the learned potential PET-MAD choosing the steps, 3 runs (129 atoms): 938 to 1,868 s each on 32 vCPUs (AMD EPYC, Intel Xeon).", "rev-vdW-DF2 single point of a molecule in the DFT code, with a search for lower electronic states, 3 runs (3 to 20 atoms): 13 to 23 s each on 8 vCPUs (AMD EPYC).", "optB88-vdW single point of a molecule in the DFT code, with a search for lower electronic states, 3 runs (3 to 20 atoms): 13 to 107 s each on 8 vCPUs (AMD EPYC, Intel Xeon).", "HSE06-D3(BJ) single point of a molecule in the DFT code, with a search for lower electronic states (20 atoms): 11 s on one H100.", "ωB97M-V single point of a molecule in the DFT code, with a search for lower electronic states (20 atoms): 16 s on one H100.", "rev-vdW-DF2 single point, with a search for lower electronic states, 3 runs (109 to 129 atoms): 35 to 156 s each on 16 vCPUs (AMD EPYC, Intel Xeon).", "optB88-vdW single point, with a search for lower electronic states, 3 runs (109 to 129 atoms): 37 to 107 s each on 16 vCPUs (AMD EPYC, Intel Xeon).", "HSE06-D3(BJ) single point, with a search for lower electronic states (109 atoms): 16 s on one H200.", "ωB97M-V single point, with a search for lower electronic states (109 atoms): 30 s on one H200.", "rev-vdW-DF2 single points on 3 structures in the DFT code, with a search for lower electronic states (129 atoms): 174 s on 16 vCPUs (Intel Xeon).", "optB88-vdW single points on 3 structures in the DFT code, with a search for lower electronic states (129 atoms): 661 s on 16 vCPUs (Intel Xeon).", "HSE06-D3(BJ) single points on 3 structures in the DFT code, with a search for lower electronic states (129 atoms): 53 s on one H100.", "ωB97M-V single points on 3 structures in the DFT code, with a search for lower electronic states (129 atoms): 97 s on one H100.", "HSE06-D3(BJ) single point, with a search for lower electronic states (126 atoms): 19 s on one H100.", "ωB97M-V single point, with a search for lower electronic states (126 atoms): 31 s on one H100.", "HSE06-D3(BJ) single point of a molecule in the DFT code, with a search for lower electronic states, 2 runs (3 atoms): 12 to 15 s each on 8 vCPUs (AMD EPYC).", "ωB97M-V single point of a molecule in the DFT code, with a search for lower electronic states, 2 runs (3 atoms): 30 to 33 s each on 8 vCPUs (AMD EPYC).", "rev-vdW-DF2 single points on 4 structures in the DFT code, with a search for lower electronic states (129 atoms): 154 s on 16 vCPUs (AMD EPYC).", "optB88-vdW single points on 4 structures in the DFT code, with a search for lower electronic states (129 atoms): 200 s on 16 vCPUs (AMD EPYC).", "HSE06-D3(BJ) single points on 4 structures in the DFT code, with a search for lower electronic states (129 atoms): 60 s on one H100.", "ωB97M-V single points on 4 structures in the DFT code, with a search for lower electronic states (129 atoms): 122 s on one H100.", "rev-vdW-DF2 single points on 5 structures in the DFT code, with a search for lower electronic states (129 atoms): 284 s on 16 vCPUs (AMD EPYC).", "optB88-vdW single points on 5 structures in the DFT code, with a search for lower electronic states (129 atoms): 384 s on 16 vCPUs (Intel Xeon).", "HSE06-D3(BJ) single points on 5 structures in the DFT code, with a search for lower electronic states (129 atoms): 72 s on one H100.", "ωB97M-V single points on 5 structures in the DFT code, with a search for lower electronic states (129 atoms): 152 s on one H100.", "r²SCAN+rVV10 force constants by finite differences in the DFT code, 35 runs (109 to 129 atoms): 116 to 2,307 s each on 16 vCPUs (AMD EPYC, Intel Xeon).", "r²SCAN+rVV10 force constants by finite differences in the DFT code, 3 runs (3 to 20 atoms): 60 to 806 s each on 8 vCPUs (AMD EPYC, Intel Xeon).", "HSE06-D3(BJ) single point, with a search for lower electronic states (129 atoms): 184 s on 16 vCPUs (AMD EPYC).", "ωB97M-V single point, with a search for lower electronic states (129 atoms): 1,264 s on 16 vCPUs (Intel Xeon).", "single points of a molecule or a capped cluster in HSE06-D3(BJ), ωB97M-V, r²SCAN+rVV10, in a triple-zeta basis, in the DFT code, 14 runs (3 to 29 atoms): 5 to 78 s each on 8 vCPUs (AMD EPYC, Intel Xeon).", "CCSD(T) of a molecule or a capped cluster in a triple-zeta basis, with MP2 in a quadruple-zeta one, in the DFT code, 4 runs (3 to 9 atoms): 5 to 20 s each on 8 vCPUs (AMD EPYC, Intel Xeon).", "CCSD(T) of a molecule or a capped cluster in a triple-zeta basis, with MP2 in a quadruple-zeta one, in the DFT code, 2 runs (20 to 23 atoms): 76 to 123 s each on 16 vCPUs (AMD EPYC, Intel Xeon).", "CCSD(T) of a molecule or a capped cluster in a triple-zeta basis, with MP2 in a quadruple-zeta one, in the DFT code, 8 runs (26 to 29 atoms): 69 to 511 s each on 32 vCPUs (AMD EPYC, Intel Xeon).", "r²SCAN+rVV10 search for saddles and their ends in the DFT code, with the learned potential PET-MAD choosing the steps (129 atoms): 1,146 s on 16 vCPUs (Intel Xeon)."]}